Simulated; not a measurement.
{"formula": "ZrNiAl3", "space_group": "Pnma", "property": "Bader charges", "method": {"name": "r²SCAN, with Bader's analysis of the density", "program": "our DFT code", "known_error": "In our tests on over 100 crystals, our DFT code's and VASP's mean charges of an element differed by 0.01 e in the median, and by about 0.3 e at most, in perchlorates, where our DFT code's match a calculation with all the electrons."}, "notes": ["Sites are numbered by element in the order of the structure's list, and are given only where an element's atoms differ by 0.05 e or more.", "A Bader charge is not an oxidation state: in a salt it's usually smaller, and in an alloy it also counts how the atoms share the space.", "Our own script averages the atoms' charges, and gives any maximum of the density on a bond between two like atoms of a non-metal or metalloid to those atoms.", "Electrons between the atoms, as in an electride, count as an atom's unless the density has a maximum there."], "structure": {"cell": {"a": 7.91, "b": 3.93, "c": 10.195}, "sites": [["Zr", "4c", 0.1845, 0.25, 0.0122], ["Ni", "4c", 0.1018, 0.25, 0.3528], ["Al", "4c", 0.0586, 0.25, 0.5817], ["Al", "4c", 0.3586, 0.25, 0.7166], ["Al", "4c", 0.3859, 0.25, 0.2993]], "relaxed_in": "r²SCAN", "starting_structure": "a calculated one from the Alexandria database"}, "values": {"mean_charges_e": {"Zr": 1.2, "Ni": -3.95, "Al": 0.92}, "charges_of_unlike_sites_e": {"Al1": 1.26, "Al2": 0.6, "Al3": 0.9}, "mean_basin_volumes_Å3": {"Zr": 16.9, "Ni": 27.7, "Al": 11.5}}, "ground_state": {"method": "r²SCAN", "program": "our DFT code", "energy_above_hull_meV_per_atom": 44, "magnetic_order": "none"}, "run_times": {"this_property": ["Our DFT code, r²SCAN single point with Bader charges (20 atoms, 280 k-points): 28 s on 16 vCPUs (AMD EPYC)."]}}